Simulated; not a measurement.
{"material": "R-3m PdCoO₂(0001) on Fd-3m SrPd₂(111)", "family": "joints between two conductors", "design": {"substrate": "SrPd2", "film": "PdCoO2", "fit": 1}, "method": "One abrupt interface between two stoichiometric slabs in vacuum, at 0 K, with the film strained to the substrate. Indices are on the axes of each space group's standard setting. Each crystal was relaxed beforehand in r²SCAN+rVV10 in VASP. The learned potential PET-MAD ranked its faces and endings, and with D3 chose the arrangement, and but for magnetic metals and some other magnets set the film's thinning and inner displacements and each slab's far face, which DFT holds as they are. r²SCAN+rVV10 in our DFT code (PAW, 480 eV, dipole correction) relaxed up to 6 Å on each side of the interface, and the same atoms of each slab alone, for up to three pairs of endings. The values are those of the pair with the highest work of separation less the cost of its two cuts, which is the potential's less what the bare slabs gain in DFT.", "check_against_measurements": {"summary": "The works were compared with published values for 30 pairs. The 6 pairs of solid elements, whose values rest on estimated surface energies, were 0.27 J/m² off (root mean square), but the 24 of a metal on a carbide, nitride or boride, mostly measured as liquid drops and then raised by 28% (the median by which the solid metals' calculated surface energies exceed their liquids' measured surface tensions), were 1.3 J/m² too high on average, and their differences hardly beat predicting none (1.15 against 1.26 J/m²). The work functions of 41 faces, nearly all of elements, were 0.31 eV off, and 0.11 eV too low on average. Works between other compounds, and the distance, are unchecked. About a fifth of the library was added after this comparison: most of its magnets, ordered alloys and semimetals, every crystal of over 24 atoms, and those with Pr, Nd or a noble gas.", "properties": {"work of separation": {"bar": "missed, with an error in a change of 1.18 J/m², against a bar of 0.45 and 1.44 for predicting no change", "least_change_taken_as_resolved": "1.45 J/m²"}, "contact potential": {"bar": "missed, with an error in a change of 0.41 eV, against a bar of 0.30 and 0.82 for predicting no change", "least_change_taken_as_resolved": "0.45 eV"}}}, "warnings": ["Nothing tests how far the two crystals would react in time, or whether this interface could be grown. Other faces, endings or oxygen contents can give very different values."], "substrate": {"formula": "SrPd2", "space_group": "Fd-3m", "lattice_lengths_A": [7.834, 7.834, 7.834], "face": "(111)", "cells_in_the_ending": 1, "outer_planes_before_relaxing": "Pd, Sr at 0.6 Å, Pd₃ at 2.3 Å", "on_the_relaxed_bare_face": "each element's outermost atom lies at a depth of 0.0 Å for Pd and 0.2 Å for Sr", "bare_work_function_eV": 2.9}, "film": {"formula": "PdCoO2", "space_group": "R-3m", "lattice_lengths_A": [2.817, 2.817, 17.74], "face": "(0001)", "cells_in_the_ending": 1, "outer_planes_before_relaxing": "O, Co at 1.0 Å, O at 1.9 Å", "on_the_relaxed_bare_face": "each element's outermost atom lies at a depth of 0.0 Å for O, 0.9 Å for Co and 3.9 Å for Pd", "note": "The lattice lengths are the unstrained crystal's, and the bare levels the strained film's.", "bare_work_function_eV": 7.89}, "fit": "4 cells of PdCoO₂(0001) on 1 of SrPd₂(111), with [11-20] along [10-1], in 26.6 Å² and 50 atoms; the film is strained by −1.7% and −1.7% in the plane and +0.9% along its normal", "values": {"work_of_separation_J_per_m2": 3.43, "shortest_distance_across_A": 2.07, "contact_potential_eV": 4.99}, "standard_errors": {}, "definitions": {"work_of_separation_J_per_m2": "The energy to part the interface into two relaxed slabs, with the film still strained.", "shortest_distance_across_A": "The shortest distance between an atom of the substrate and one of the film.", "contact_potential_eV": "The film's work function less the substrate's, on the bare faces that join."}, "search": ["the learned potential PET-MAD, with D3's dispersion, relaxed 64 placings of 4 pairs of endings, and has a work of separation of 3.16 J/m² for this one", "SrPd₂ ends, before relaxing and in one cell of its face, in Pd, Sr at 0.6 Å, Pd₃ at 2.3 Å", "PdCoO₂ ends, before relaxing and in one cell of its face, in O, Co at 1.0 Å, O at 1.9 Å"], "other_endings": ["in the same DFT with SrPd₂ ending in Sr, Pd₃ at 1.7 Å, which ranks 0.28 J/m² behind: contact potential +5.81 eV and work of separation 3.16 J/m², with a bare work function of 2.08 eV for SrPd₂ and O–Sr nearest across (its joined cell's furthest atom, of Sr, moved 0.40 Å)", "in the same DFT with PdCoO₂ ending in Pd, O at 2.0 Å, Co at 3.0 Å, which ranks 0.59 J/m² behind: contact potential +1.75 eV and work of separation 2.81 J/m², with a bare work function of 4.65 eV for PdCoO₂ and Pd–Pd nearest across (its joined cell's furthest atom, of Pd, moved 0.17 Å)"], "bonding": "shortest distance across 2.07 Å (O–Pd, the film's atom first); contacts within 1.17 times their covalent radii and 0.7 Å of both atoms' shortest: O–Pd 3.8 per nm² at 2.07 Å, O–Sr 11.3 per nm² at 2.45–2.46 Å, Co–Sr 3.8 per nm² at 2.90 Å", "structure": {"cell_A": [[5.539, 0.0, 0.0], [-2.77, 4.797, 0.0], [0.0, 0.0, 38.4]], "symbols": "Sr Pd Pd Pd Sr Pd Sr Pd Pd Pd Sr Pd Sr Pd Pd Pd Sr Pd Pd O Co O Pd O Co O Pd O Co O Pd O Co O Pd O Co O Pd O Co O Pd O Co O Pd O Co O", "substrate_atoms": 18, "positions_from_the_learned_potential_A": [[0.0, 3.2, 6.9], [4.16, 0.8, 8.51], [1.37, 0.79, 8.51], [2.77, 3.21, 8.51], [-0.0, 3.2, 10.24], [2.77, 1.6, 10.76], [2.77, 4.8, 11.32], [1.38, 2.4, 13.01], [-1.38, 2.4, 13.01], [2.77, 0.0, 13.01], [2.77, 4.79, 14.72], [0.0, 3.19, 15.22], [2.77, 1.59, 15.98], [-1.37, 3.99, 17.42], [1.39, 3.98, 17.42], [0.0, 1.6, 17.43], [2.79, 1.58, 19.68], [2.78, 4.78, 19.5], [-1.34, 3.98, 31.5], [-1.35, 3.97, 29.42], [1.42, 2.37, 28.47], [2.8, 3.17, 27.49], [2.8, 3.18, 25.5], [2.8, 3.19, 23.52], [1.42, 3.98, 22.52], [1.43, 2.37, 21.56], [1.43, 3.98, 31.5], [1.42, 3.97, 29.42], [-1.35, 2.37, 28.47], [0.03, 3.17, 27.49], [0.03, 3.17, 25.49], [0.03, 3.18, 23.51], [-1.35, 3.98, 22.52], [-1.36, 2.37, 21.56], [0.05, 1.58, 31.5], [0.03, 1.57, 29.42], [0.03, 4.77, 28.47], [4.19, 0.77, 27.49], [4.19, 0.77, 25.5], [4.2, 0.77, 23.52], [2.8, 1.58, 22.58], [0.03, 4.79, 21.56], [2.82, 1.58, 31.5], [2.8, 1.57, 29.42], [-2.74, 4.77, 28.47], [1.42, 0.77, 27.49], [1.41, 0.77, 25.5], [1.41, 0.77, 23.52], [0.03, 1.58, 22.52], [-2.74, 4.78, 21.53]], "relaxed_positions_A": [[0.0, 3.2, 6.9], [4.16, 0.8, 8.51], [1.37, 0.79, 8.51], [2.77, 3.21, 8.51], [-0.0, 3.2, 10.24], [2.77, 1.6, 10.76], [2.77, 4.8, 11.32], [1.38, 2.4, 13.01], [-1.38, 2.4, 13.01], [2.77, 0.0, 13.01], [2.77, 4.79, 14.73], [0.0, 3.2, 15.2], [2.77, 1.6, 15.99], [-1.37, 3.99, 17.43], [1.37, 3.99, 17.43], [0.0, 1.61, 17.43], [2.78, 1.59, 19.71], [2.76, 4.8, 19.5], [-1.35, 3.99, 31.56], [-1.36, 3.98, 29.48], [1.41, 2.38, 28.52], [2.79, 3.18, 27.54], [2.79, 3.19, 25.54], [2.8, 3.19, 23.56], [1.41, 3.98, 22.56], [1.42, 2.38, 21.59], [1.42, 3.99, 31.56], [1.41, 3.98, 29.48], [-1.36, 2.38, 28.52], [0.02, 3.18, 27.54], [0.02, 3.18, 25.53], [0.03, 3.18, 23.55], [-1.36, 3.98, 22.56], [-1.37, 2.37, 21.59], [0.04, 1.6, 31.56], [0.02, 1.58, 29.48], [0.02, 4.78, 28.52], [4.18, 0.78, 27.54], [4.18, 0.78, 25.54], [4.19, 0.78, 23.56], [2.8, 1.58, 22.61], [0.03, 4.8, 21.59], [2.81, 1.6, 31.56], [2.79, 1.58, 29.48], [-2.75, 4.78, 28.52], [1.41, 0.78, 27.54], [1.41, 0.78, 25.54], [1.4, 0.78, 23.56], [0.03, 1.59, 22.56], [-2.74, 4.78, 21.57]], "largest_force_eV_per_A": 0.017}, "run_times": ["structure search with the learned potential PET-MAD and D3 (50 atoms): 184 s on 16 vCPUs (AMD EPYC).", "r²SCAN+rVV10 relaxation of a slab in our DFT code, 4 runs (18 to 50 atoms): 54 to 532 s each on 16 vCPUs (AMD EPYC, Intel Xeon).", "r²SCAN+rVV10 single point of a slab in our DFT code, 4 runs (18 to 50 atoms): 83 to 473 s each on 16 vCPUs (AMD EPYC).", "r²SCAN+rVV10 relaxation of a slab in our DFT code, 3 runs (32 to 50 atoms): 40 to 141 s each on 16 vCPUs (AMD EPYC).", "r²SCAN+rVV10 single point of a slab in our DFT code, 3 runs (32 to 50 atoms): 31 to 169 s each on 16 vCPUs (AMD EPYC, Intel Xeon)."]}